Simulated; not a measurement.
{"formula": "AgZnAsO4", "space_group": "I-4", "property": "band gap under pressure", "method": {"name": "r²SCAN, from cells of slightly less and more volume with the shape and atoms relaxed, at 0 K", "program": "dft", "known_error": "In our tests of r²SCAN on nine mostly stiff crystals without moments, the gap's dE/d ln V was on average 1.0 eV from the measured one and its dE/dP 7 meV per GPa, though a soft crystal's error per GPa can be many times that."}, "notes": ["The remaining notes are on the crystal's structure and ground state.", "r²SCAN puts Cu's and Ag's filled d levels too high, so such a compound's gap is typically 0.8 to 1.5 eV too narrow, and can close."], "caution": "Some of these results are doubtful; see the notes after them.", "structure": {"cell": {"a": 5.048, "c": 8.002}, "sites": [["Ag", "2a", 0, 0, 0], ["Zn", "2c", 0, 0.5, 0.25], ["As", "2b", 0, 0, 0.5], ["O", "8g", 0.1661, 0.2216, 0.3805]], "relaxed_in": "r²SCAN", "starting_structure": "a calculated one from the Alexandria database"}, "values": {"gap_slope_with_pressure_meV_per_GPa": -11.9, "gap_slope_with_log_volume_eV": 0.47, "least_direct_gap_slope_with_log_volume_eV": -0.66, "hydrostatic_bulk_modulus_GPa": 39.4}, "ground_state": {"method": "r²SCAN", "program": "dft", "energy_above_hull_meV_per_atom": 19, "band_gap_eV": 1.5, "magnetic_order": "none"}, "notes_on_the_results": {"notes": ["With 2% less and more volume (steps of 0.02 in ln V), and the shape and atoms relaxed, the pressure changes by +0.78 and −0.80 GPa, which is a bulk modulus of 39.4 GPa. Each 1% of volume changes a by −0.03% and c by 1.06%.", "The r²SCAN gap changes by −10 meV when squeezed and by +9 meV when stretched, so dE/d ln V is 0.47 eV and dE/dP is −11.9 meV per GPa.", "The least direct gap changes by +15 meV when squeezed and by −12 meV when stretched, so its dE/d ln V is −0.66 eV and its dE/dP is 16.9 meV per GPa.", "A slope of under 1 eV in the volume is within the method's error, so even its sign is unsure."]}, "run_times": {"this_property": ["r²SCAN relaxation in a fixed cell, 5 runs (7 atoms, 432 k-points): from 6 s (1 step) to 13 s (4 steps) on 16 vCPUs (AMD EPYC), summing to 50 s.", "r²SCAN single point with band energies, 3 runs (7 atoms, 5×5×5 k-mesh, bands at 43 k-points): 8 to 9 s each on 4 vCPUs (AMD EPYC), summing to 26 s.", "Together these used 15 vCPU-minutes."]}}